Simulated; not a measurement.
{"formula": "Mg2Au8Ge", "space_group": "Immm", "property": "orbital make-up of the electronic states", "method": {"name": "r²SCAN, with Löwdin's projections of the states", "program": "our DFT code", "known_error": "In our tests on 61 crystals, our DFT code and VASP agreed within 0.05 eV on a centre and 1 point on a share nine times in ten, but another choice of orbitals often changes a share by 10 to 60% of itself, and typically moves a centre by 0.1 eV, or by 0.3 for an early metal's d and 0.7 for a metal's p."}, "notes": ["Our DFT code projects the states on free atoms' orbitals, made orthogonal by Löwdin's method, and our own script averages over energy, so counts and shares are approximate.", "A shell's centre is the mean energy of the middle 80% of its filled states, over all its element's atoms, and its marks are the means around their 10% and 90% points. Its count includes its share of the bonds, so a formally empty shell has one too.", "Energies are from the Fermi level, and states are counted down to −12 eV, or −17 for Ge 4s and Ge 4p. A shell may have gaps between its marks, so its centre is a mean and needn't be a level. Weight in a distant band can pull a mark far out, and the centre too.", "Densities of states are of both spins, and are converged to about 5%, except beside narrow peaks and in dips. Those at the Fermi level are averaged over about 0.1 eV, so beside a steep edge they take in its tail.", "These states are calculated without spin–orbit coupling, which would split Au 5d."], "caution": "Some of these results are doubtful; see the notes after them.", "structure": {"cell": {"a": 4.61, "b": 6.207, "c": 13.74}, "sites": [["Mg", "4i", 0, 0, 0.1871], ["Au", "4g", 0, 0.2357, 0], ["Au", "4j", 0.5, 0, 0.3141], ["Au", "8l", 0, 0.2708, 0.3627], ["Ge", "2c", 0.5, 0.5, 0]], "relaxed_in": "r²SCAN", "starting_structure": "a calculated one from the Alexandria database"}, "values": {"filled_shells": {"Au 5d": {"electrons_per_atom": 9.8, "centre_eV": -4.71, "lower_mark_eV": -6.4, "upper_mark_eV": -3.0}, "Ge 4s": {"electrons_per_atom": 1.7, "centre_eV": -9.08, "lower_mark_eV": -11.2, "upper_mark_eV": -1.6}, "Ge 4p": {"electrons_per_atom": 3.1, "centre_eV": -4.49, "lower_mark_eV": -7.6, "upper_mark_eV": -0.8}}, "states_at_the_fermi_level_per_eV_per_atom": 0.29, "mean_states_per_eV_per_atom_in_ranges_from_the_fermi_level": {"−1.5 to 0 eV": 0.28, "−0.3 to 0 eV": 0.29, "0 to 0.3 eV": 0.28, "0 to 1.5 eV": 0.26}, "shares_at_the_fermi_level_percent": {"Au 5d": 20, "Ge 4p": 12, "Ge 4s": 4, "the rest": 64}, "states_at_the_fermi_level_per_eV_per_atom_of_its_element": {"Au 5d": 0.078, "Ge 4s": 0.13, "Ge 4p": 0.38}}, "ground_state": {"method": "r²SCAN", "program": "our DFT code", "energy_above_hull_meV_per_atom": 67, "magnetic_order": "none"}, "notes_on_the_results": {"notes": ["Within 1.5 eV of the Fermi level the density of states, per eV and atom and averaged over about 0.1 eV, is highest (0.37) at the lower end of that range. Within 1.5 eV of the Fermi level it is lowest (0.22) at +1.15 eV.", "The rest of the states lies in shells that aren't named, such as most elements' outer s, or in no orbital, as between the atoms. At the Fermi level it is so large that the named shells are a poor description. Most metals' empty p shells aren't projected on, so their neighbours' counts and shares take in part of that weight."]}, "run_times": {"this_property": ["Our DFT code, r²SCAN single point with density of states (11 atoms, 8×8×8 k-mesh, 15×15×15 k-mesh for the density of states): 51 s on 16 vCPUs (AMD EPYC)."]}}